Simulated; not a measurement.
{"property": "adsorption energy", "adsorbate": "Mo(NtBu)2(NMe2)2", "adsorbate_name": "bis(tert-butylimido)bis(dimethylamido)molybdenum", "adsorbate_formula": "C12H30MoN4", "surface": "bare TiN(100)", "series": ["Adsorption of compounds of Mo on bare TiN(100), changing the ligands", "Adsorption of Mo(NtBu)2(NMe2)2 on the metals, nitrides and oxides that meet in selective deposition, changing the surface"], "definition": "The energy of the slab with one adsorbate, less those of the relaxed clean slab and the free adsorbate, so that a negative one means binding. It has no zero-point, thermal or spin–orbit term.", "method": "Plane-wave PAW DFT, with a dipole correction and Gaussian smearing of 0.2 eV, extrapolated to none. r²SCAN+rVV10 relaxed the slabs at a cutoff of 570 eV with a shifted 2×2 mesh, and their energies are single points with a shifted 3×3 mesh. rev-vdW-DF2 and vdW-DF2 each relaxed the lowest structure and its references again, with no search of its own (so a looser form may be lower in it) and with the slab scaled to its own lattice, at 510 eV (570 for vdW-DF2). The free adsorbate is in a box, at Γ with 0.01 eV of smearing, relaxed from a conformer that the learned potential OrbMol chose. The DFT code's cutoffs are the middle of a smooth edge, and its single points have its search for lower electronic states. The slab's runs have no spin, and that with the adsorbate was tested for a magnetic state.", "slab": "The slab was cut from the bulk crystal, with 4 atomic layers. The lowest 2 are held at the bulk's places. Its pattern was then repeated in a wider cell. Its cell has 80 Ti and 80 N, and one adsorbate on one side, which is 0.56 per nm².", "search": "The learned potential PET-MAD with D3 and another learned potential proposed poses from 240 starts and 48 further moves. DFT took a few steps in 10 trials, and went on to relax 1. The search was for the whole molecule, and didn't look for its reactions, whose products may lie much lower. Starts were put in contact, so a barrier may lie between the gas and a structure here.", "known_errors": "Against 5 measured energies of small molecules on RuO₂, IrO₂ and TiN, r²SCAN+rVV10 failed our check. It missed them by 0.47 eV on average (41% of their mean), mostly binding too strongly. The other methods' errors in the energies were 31% in rev-vdW-DF2, 17% in vdW-DF2 and 36% in RPBE. None of those adsorbates had Mo. Against the RPA on its own structures, on Cu, Ru, Mo and TiN, r²SCAN+rVV10 bound molecules more strongly by 0.42 eV on average (44%, in 38 cases), and atoms and radicals by 0.45 eV (12%, in 17). rev-vdW-DF2 did so by 21% and 13%. In 70 random cases, two searches that were at least as thorough as this one differed by over 0.05 eV in five (by up to 1.2 eV, or about 50%), and in a sixth only one of them found a minimum with the molecule whole. So a lower structure is missed in a few per cent or more. In 25 cases, 1.3 to 2 times the area moved the energy by 0.02 eV on average (1%), and 0.19 at most. On ten metallic faces two more held layers moved CO's and O's energies by 0.06 eV on average (2%), and by 0.13 at most. ", "adsorption_energy_eV": {"r²SCAN+rVV10": -4.38, "rev-vdW-DF2": -3.52, "vdW-DF2": -2.74}, "agreement": "The 3 functionals agree on the sign. They span 1.64 eV, or 37% of r²SCAN+rVV10's value.", "log10_of_the_desorption_rate_per_s": {"about": "Only an estimate, which takes the binding energy for the barrier. Its prefactor of 1e16 per second is assumed, and could be off by two or three powers of ten. Each 0.1 eV of error in the energy is about another, and r²SCAN+rVV10 mostly binds too strongly, so the true rate is probably higher, and may lie outside the range. A reaction may come first.", "150 °C": {"r²SCAN+rVV10": -36, "range_over_the_functionals": [-36, -17]}, "300 °C": {"r²SCAN+rVV10": -23, "range_over_the_functionals": [-23, -8]}}, "in_r²SCAN+rVV10": {"geometry": {"about": "A bond here is a distance within 0.4 Å of the sum of two covalent radii, or 0.3 Å with H.", "binding": "4 of its N are each bonded to 1 Ti of the surface; its Mo is bonded to 1 N of the surface.", "bonds_to_the_surface": {"adsorbate N (which had bonds to 1 C and 1 Mo) to surface Ti (which had 5 N among its neighbours)": {"ang": [1.94, 1.94], "bond_index_ICOBI": [0.96, 0.96]}, "adsorbate Mo (which had bonds to 4 N) to surface N (which had bonds to 5 Ti)": {"ang": [2.06], "bond_index_ICOBI": [0.67]}, "adsorbate N (which had bonds to 2 C and 1 Mo) to surface Ti (which had 5 N among its neighbours)": {"ang": [2.13, 2.13], "bond_index_ICOBI": [0.5, 0.5]}}, "height_of_its_lowest_Mo_over_the_outermost_N_and_Ti_ang": 2.08, "its_most_changed_bonds_free_and_adsorbed_ang": {"Mo–N": [[1.969, 2.265], [1.969, 2.265], [1.756, 2.043], [1.756, 2.043]], "C–N": [[1.438, 1.469], [1.438, 1.469], [1.447, 1.455], [1.447, 1.455]], "C–C": [[1.533, 1.545], [1.533, 1.545], [1.533, 1.545], [1.533, 1.545]]}, "largest_move_in_the_slab_but_for_H_ang": {"Ti": 0.41}, "shortest_distance_to_its_periodic_images_ang": 3.88}, "parts_of_the_energy_eV": {"straining_the_slab": 2.56, "straining_the_adsorbate": 6.91, "between_its_periodic_images_without_the_slab": -0.01, "joining_the_two_in_those_shapes": -13.84}, "rVV10's_term_within_the_whole_eV": -1.59, "bader_charges_e": {"net_on_the_adsorbate's_atoms": -1.48, "at_its_closest_bonds_before_and_after": {"adsorbate N (which had bonds to 1 C and 1 Mo)": [-1.16, -1.26], "adsorbate Mo (which had bonds to 4 N)": [2.28, 1.62], "surface N (which had bonds to 5 Ti)": [-1.78, -1.76], "adsorbate N (which had bonds to 2 C and 1 Mo)": [-1.19, -1.21]}}, "dipole_of_the_free_adsorbate_debye": 0.07, "work_function_clean_and_covered_eV": [2.79, 2.64], "d_band_centre_of_the_clean_site_from_the_fermi_level_eV": {"Ti": 0.83}, "structure": {"about": "In Å, from the slab's nearest atom, with z along the outward normal.", "cell_ang": [[13.359, 0.0, 0.0], [0.0, 13.359, 0.0], [0.0, 0.0, 30.0]], "adsorbate": ["Mo -2.02 0.67 1.76", "C 1.29 -1.70 3.11", "C 0.79 -0.24 3.08", "C 2.09 0.60 3.04", "C 0.03 0.05 4.38", "N -0.08 0.03 1.93", "H 1.74 -1.96 2.14", "H 0.51 -2.42 3.35", "H 2.07 -1.81 3.86", "H 1.92 1.66 3.17", "H 2.76 0.27 3.84", "H 2.61 0.42 2.09", "H -0.86 -0.57 4.44", "H -0.27 1.10 4.41", "H 0.64 -0.15 5.26", "C -5.32 3.04 3.11", "C -4.83 1.58 3.08", "C -4.07 1.29 4.38", "C -6.12 0.74 3.04", "N -3.95 1.31 1.93", "H -4.54 3.76 3.34", "H -5.77 3.30 2.14", "H -6.11 3.15 3.86", "H -3.76 0.24 4.41", "H -3.17 1.92 4.44", "H -4.68 1.49 5.26", "H -6.64 0.91 2.09", "H -6.80 1.07 3.84", "H -5.95 -0.32 3.18", "C -2.20 3.84 2.44", "N -1.31 2.82 1.90", "C 0.01 3.12 2.43", "H -1.82 4.84 2.17", "H -3.19 3.71 2.03", "H -2.25 3.80 3.53", "H 0.29 4.16 2.16", "H 0.74 2.43 2.02", "H 0.04 3.07 3.53", "C -1.83 -2.50 2.44", "N -2.72 -1.48 1.90", "C -4.04 -1.78 2.43", "H -0.84 -2.37 2.03", "H -2.21 -3.50 2.17", "H -1.78 -2.46 3.54", "H -4.77 -1.09 2.02", "H -4.07 -1.73 3.53", "H -4.32 -2.82 2.16"], "nearest_atoms_of_the_slab": ["Ti 0.00 0.00 0.00", "Ti -4.03 1.34 0.00", "N -2.02 0.67 -0.30", "Ti -2.69 -1.36 -0.22", "Ti -1.34 2.70 -0.22", "N 0.67 2.01 -0.33", "N -4.70 -0.68 -0.33", "N -0.67 -2.02 -0.33", "N -3.36 3.36 -0.33", "Ti -6.70 0.01 -0.42", "Ti 2.67 1.33 -0.42", "Ti -5.36 4.01 -0.42", "Ti 1.33 -2.67 -0.42", "N -6.04 2.01 -0.29", "N 2.01 -0.67 -0.29", "N -0.67 4.70 -0.31", "N -3.36 -3.36 -0.31", "Ti -2.68 5.37 -0.42", "Ti -1.35 -4.03 -0.42", "Ti 1.34 4.03 -0.42", "Ti -5.37 -2.69 -0.42", "N -8.69 0.67 -0.26", "N -7.36 4.68 -0.26", "N 3.33 -3.34 -0.26", "Ti -8.05 2.68 -0.42", "Ti 4.02 -1.34 -0.42", "N 1.99 6.02 -0.25", "N -6.02 -4.68 -0.25"]}}, "as_the_other_functionals_relaxed_it": {"rev-vdW-DF2": {"lattice_longer_by_percent": 0.1, "bond_from_its_N_to_Ti_ang": 1.97}, "vdW-DF2": {"lattice_longer_by_percent": 2.5, "bond_from_its_N_to_Ti_ang": 1.96}}, "orbital_levels_from_the_vacuum_eV": {"about": "An empty level within 1.2 eV of the vacuum is left out.", "r²SCAN+rVV10": {"free_adsorbate": {"highest_filled": -4.57}}}, "runs_below": "They are those on the slab with its adsorbate, and any that ran out of memory. The references' had like inputs, and are left out with their warnings. The first steps were stopped after six on purpose, which the DFT code can call a failure.", "run_times": ["relaxations with a learned potential, and not DFT (207 atoms): 45 s on one shared H100.", "search for poses with the learned potential PET-MAD-S 1.6.0 and D3 (207 atoms): 3,299 s on 16 vCPUs (AMD EPYC).", "r²SCAN+rVV10 first steps from several poses in the DFT code, 3 runs (207 atoms): 971 to 2,040 s each on 16 vCPUs (AMD EPYC).", "r²SCAN+rVV10 relaxation (207 atoms): 844 s on 16 vCPUs (AMD EPYC).", "r²SCAN+rVV10 single point (207 atoms): 1,962 s on 60 vCPUs (Intel Xeon).", "rev-vdW-DF2 relaxation (207 atoms): 871 s on 16 vCPUs (AMD EPYC).", "rev-vdW-DF2 single point (207 atoms): 135 s on 32 vCPUs (AMD EPYC).", "vdW-DF2 relaxation (207 atoms): 958 s on 16 vCPUs (AMD EPYC).", "vdW-DF2 single point (207 atoms): 188 s on 32 vCPUs (Intel Xeon).", "run in the DFT code that needed more memory: 26 s on 8 vCPUs (AMD EPYC)."]}